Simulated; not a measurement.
{"formula": "Hf3O3N2", "space_group": "Cm", "property": "point defect", "of": {"defect": "O vacancy", "site": ["O", "2a", 0.8147, 0, 0.3211]}, "method": {"name": "DD-RSH-CAM supercell at one k-point, with the atoms held where r²SCAN left them after a search in PBEsol, and corrected for its size", "program": "VASP 6.6.1, with our DFT code for the band gap and the permittivities, and pydefect 0.10.1 for the correction", "known_error": "Seven anion vacancies' levels were 0.2 eV from measured ones on average."}, "notes": ["The remaining notes are on the crystal's structure and ground state.", "The gap in r²SCAN is typically 20 to 30% too narrow, by our tests."], "caution": "Some of these results are doubtful; see the notes after them.", "structure": {"cell": {"a": 10.465, "b": 4.037, "c": 10.541, "beta": 90.37}, "sites": [["Hf", "2a", 0, 0, 0], ["Hf", "2a", 0.0023, 0, 0.378], ["Hf", "2a", 0.0527, 0, 0.6809], ["Hf", "2a", 0.6686, 0, 0.1891], ["Hf", "2a", 0.7135, 0, 0.5004], ["Hf", "2a", 0.7164, 0, 0.8716], ["O", "2a", 0.1076, 0, 0.1846], ["O", "2a", 0.1689, 0, 0.866], ["O", "2a", 0.8147, 0, 0.3211], ["O", "2a", 0.8191, 0, 0.0563], ["O", "2a", 0.9043, 0, 0.5531], ["O", "2a", 0.9083, 0, 0.8248], ["N", "2a", 0.1591, 0, 0.5114], ["N", "2a", 0.5565, 0, 0.3553], ["N", "2a", 0.5621, 0, 0.0102], ["N", "2a", 0.6225, 0, 0.6931]], "relaxed_in": "r²SCAN", "starting_structure": "a calculated one from the Alexandria database"}, "values": {"host_band_gap_eV": 5.23, "stable_charges": [2, 1, 0], "further_charges_may_be_stable": true, "transition_levels": [{"charges": "+2/+1", "above_valence_band_eV": 2.72, "below_conduction_band_eV": 2.51}, {"charges": "+1/0", "above_valence_band_eV": 3.45, "below_conduction_band_eV": 1.78}]}, "ground_state": {"method": "r²SCAN", "program": "our DFT code", "energy_above_hull_meV_per_atom": 20, "magnetic_order": "none"}, "notes_on_the_results": {"notes": ["Charges from +2 to 0 were calculated, in a supercell of 80 atoms whose images lie 10.5 Å apart. There, at one mean-value k-point, away from Γ, VASP relaxed eight defect structures with PBEsol, and then, with r²SCAN, the best at each charge that the defect held. A relaxation stops, often at its first step in the second functional, once it is predicted to gain under 4 meV more in the first or 8 meV in the second, and that gain is counted. One that runs out of steps may have up to 50 meV left. The size correction (after Kumagai and Oba) uses a static permittivity of 12 to 22 by axis. Of three sites it is on the one that is lowest at a charge of +2, by 0.62 and 1.13 eV in PBEsol. Its other charges were started only there, and on another site its levels may differ. Of the six sites that O has, only three were calculated.", "VASP then ran DD-RSH-CAM on three of the defect's structures and on the perfect cell, with the atoms held. Those are the states that were stable in r²SCAN or might become so, and the hybrid hasn't tested any other charge. The valence-band top is the perfect cell's highest level, moved by r²SCAN's step from its k-point to the true top, and the gap of 5.2 eV is DD-RSH-CAM's by our DFT code. These values leave out spin–orbit coupling, which narrows the ground state's gap by 0.03 eV. DD-RSH-CAM's share of exact exchange falls from 100% at short range to 20% at long range, which is the inverse of the crystal's electronic permittivity, and is half way between at 0.3 Å. Where a band edge is made of d levels whose shell isn't full, DD-RSH-CAM's gap can be far too wide: by 1 to 3 eV in the monoxides from MnO to NiO (Liu et al., 2020, J. Phys.: Condens. Matter 32, 015502). In our tests it is 0.7 eV too wide in TiO₂, whose shell is empty, and in LiCoO₂, whose cobalt has no moment, it is 6.5 eV where HSE06 gives 4.2.", "As the Fermi level rises through the gap, the defect's charge goes from +2 to +1, then 0. (+2/+1) lies 2.72 eV above the valence-band top and 2.51 eV below the conduction-band bottom. (+1/0) lies 3.45 eV above the valence-band top and 1.78 eV below the conduction-band bottom. No negative state was found to be stable in the gap.", "Counting from the valence-band top, the study from r²SCAN's energies, in HSE06's gap of 4.4 eV, has (+2/+1) at 2.11 eV; (+1/0) at 2.86 eV. That puts (+2/+1) 2.32 eV and (+1/0) 1.57 eV below HSE06's conduction-band bottom.", "At a charge of +2, its 3 nearest Hf (at first 2.05 to 2.17 Å away) move about 0.25 Å outwards. At a charge of +1, with one unpaired electron and 70% of the atoms' spin on three Hf, its 3 nearest Hf (at first 2.05 to 2.17 Å away) move about 0.1 Å outwards. At a charge of 0, its 3 nearest Hf (at first 2.05 to 2.17 Å away) move by under 0.05 Å on average.", "No run was made at a negative charge, since the search stops where PBEsol shows no level of the defect's own for more electrons, so such a state isn't ruled out.", "The study in r²SCAN has these doubts, which the hybrid hasn't tested. With the Fermi level at the conduction-band bottom, N on O's site and a distant vacancy of N together cost 1.6 eV less, so there this vacancy may turn into such a pair.", "The remaining notes are on the crystal's structure and ground state.", "The crystal lies 20 meV per atom above another structure of this formula, one from our own calculations in space group Cmc2_1."]}, "run_times": {"this_property": ["Our DFT code, r²SCAN DFPT permittivity and Born charges with their ground state (16 atoms, 48 k-points, further k-points of its own for the field's response): 32 s on 16 vCPUs (AMD EPYC).", "Our DFT code, RPA@r²SCAN dielectric matrix at one q-point with its ground state (16 atoms, 3 k-points, 929 empty bands, 150 eV screening cutoff): 31 s on 16 vCPUs (AMD EPYC).", "Our DFT code, DD-RSH-CAM single point (16 atoms, 24 k-points): 82 s on 16 vCPUs (AMD EPYC).", "Our DFT code, DD-RSH-CAM's screened stand-in single point with band energies (16 atoms, 24 k-points, bands at 3 k-points): 1.7 min on 16 vCPUs (AMD EPYC).", "Our DFT code, r²SCAN single point (16 atoms, 48 k-points): 20 s on 4 vCPUs (AMD EPYC).", "Our DFT code, HSE06 single point with band energies (16 atoms, 24 k-points, bands at 3 k-points): 87 s on 16 vCPUs (AMD EPYC).", "Our DFT code, r²SCAN single point with band energies (16 atoms, 98 k-points, bands at 4 k-points): 25 s on 4 vCPUs (AMD EPYC).", "Our DFT code, r²SCAN DFPT Γ-point phonons, permittivity and Born charges with their ground state (16 atoms, 48 k-points, further k-points of its own for the field's response): 89 s on 16 vCPUs (AMD EPYC).", "pydefect, finite-size charge corrections, 10 runs: 2 to 3 s each on 4 vCPUs, summing to 21 s.", "Its runs, timed or not, include those on the perfect crystal, and the semilocal search for the defect's structures."]}}